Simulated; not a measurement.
{"formula": "YTaO4", "space_group": "P2/c", "property": "band gap", "method": {"name": "HSE06, without phonons or spin–orbit coupling, but for the values that name the coupling", "program": "dft", "known_error": "In our tests on 35 oxides of early transition metals to which it gave over 4 eV, HSE06's gap was always wider than the measured one, mostly an edge of absorption, by 1.0 eV on average."}, "notes": ["HSE06's band edges were sought on its k-mesh, at points where the ground state's bands lie at or near their edges, and where its own levels pointed to a narrower gap. So a place that symmetry doesn't fix is usually taken from those bands, and is only rough.", "The change that spin–orbit coupling makes to the gap is from HSE06 made self-consistent with it.", "Coordinates of k are in the reciprocal axes of the conventional cell."], "values": {"band_gap_eV": 5.7, "gap_type": "indirect", "valence_top_at": "Γ", "conduction_bottom_at": "near k = (0.34, 0.5, 0.36)", "least_direct_gap_eV": 6.12, "least_direct_gap_at": "near k = (0.27, 0.29, 0.29)", "band_gap_with_spin_orbit_eV": 5.69, "least_direct_gap_with_spin_orbit_eV": 6.11}, "measured": ["The measured optical gap is 5.1 eV, at an unstated temperature, from absorption and luminescence, on a powder, taken here to be of the form with space group P2/c (Nazarov et al., Moldavian Journal of the Physical Sciences, 2014).", "A measured optical gap includes the effect of vibrations, which usually narrow it, by as much as 1 eV in the widest gaps. The exciton's binding lowers it too, and only some calculations include that. It can lie above a calculated one where the gap is indirect or forbidden, or where it is read from a Tauc plot, which depends on the kind of transition that is assumed.", "Measured on YTaO4 (C2/c): band gap 5.0 eV (transmittance).", "Measured on YTaO4 (C2/c): optical gap 5.0 eV (single crystal, absorption edge from Tauc plots of polarized transmittance)."], "structure": {"cell": {"a": 5.115, "b": 5.459, "c": 5.305, "beta": 96.47}, "sites": [["Y", "2e", 0, 0.2339, 0.25], ["Ta", "2f", 0.5, 0.6947, 0.25], ["O", "4g", 0.2513, 0.0841, 0.5994], ["O", "4g", 0.2683, 0.4367, 0.9925]], "relaxed_in": "r²SCAN", "starting_structure": "a measured one from the Crystallography Open Database"}, "ground_state": {"method": "r²SCAN", "program": "dft", "energy_above_hull_meV_per_atom": 0, "band_gap_eV": 4.59, "band_gap_with_spin_orbit_eV": 4.56, "magnetic_order": "none"}, "run_times": {"this_property": ["HSE06 single point with band energies, 2 runs (12 atoms): 24 s (36 k-points, bands at 2 k-points) and 35 s (40 k-points, bands at 4 k-points) on 16 vCPUs (Intel Xeon).", "HSE06+SOC single point with band energies (12 atoms, 36 k-points, bands at 2 k-points): 2.1 min on 16 vCPUs (Intel Xeon).", "Together these used 50 vCPU-minutes."]}}